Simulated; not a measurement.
{"formula": "Ba3Ga3As5", "space_group": "R-3c", "property": "relaxed structure and formation energy", "method": {"name": "r²SCAN+rVV10", "program": "dft"}, "notes": ["A learned potential took the relaxation's first steps, and DFT finished it. No distortion of lower symmetry was looked for, except any that an order of spins or orbitals brings, so the crystal may be unstable against one.", "The hull is built from a list of measured and predicted phases of these elements, in the same method. Most of those were relaxed by a learned potential and then loosely by DFT, which in a few left the potential's cell as it was.", "A label such as Ba1 counts that element's sites, in the structure's order.", "The formation energy is relative to bcc Ba, α-Ga and grey As.", "Our list of phases has no other structure of this formula, so none was compared.", "The gap in r²SCAN+rVV10 is typically 20 to 30% too narrow, by our tests."], "values": {"formation_energy_eV_per_atom": -0.96, "energy_above_hull_meV_per_atom": 10, "cohesive_energy_eV_per_atom": 3.79, "band_gap_eV": 1.22, "gap_is_direct": false, "least_direct_gap_eV": 1.26, "density_g_per_cm3": 5.18, "volume_Å3_per_atom": 29.03, "magnetic_order": "none", "dimensions_of_bonding": 3, "is_polar": false, "nearest_neighbours_Å": {"Ga–As": 2.41, "Ba–As": 3.2}, "neighbours": {"Ba1": "6 As at 3.20 Å [BaAs₆ octahedron, angles 77 to 103°]", "Ba2": "6 As (3 at 3.23 and 3 at 3.67 Å)", "Ba3": "7 As at 3.23 to 3.72 Å and 3 Ga (1 at 3.62, 1 at 3.66 and 1 at 3.67 Å) [1 more As at 4.37 Å]", "Ga1 and Ga2": "4 As at 2.41 to 2.61 Å [GaAs₄ tetrahedron, angles 98 to 125°]", "As1": "2 Ga at 2.41 Å (120° apart) and 4 Ba (2 at 3.45 and 2 at 3.48 Å)", "As2": "2 Ga at 2.45 and 2.48 Å (79° apart) and 4 Ba (2 at 3.23, 1 at 3.29 and 1 at 3.47 Å)", "As3": "3 Ga (1 at 2.48, 1 at 2.55 and 1 at 2.61 Å) and 4 Ba (1 at 3.20 and 3 at 3.59 to 3.72 Å)"}, "shortest_distances_of_other_pairs_Å": {"Ga–Ga": 3.12}, "lowest_mixture_of_other_formulas": [{"formula": "Ba7Ga4As9", "space_group": "Pmmn", "share_of_atoms": 0.727, "formation_energy_eV_per_atom": -1.121, "structure_is_from": "the Materials Project"}, {"formula": "GaAs", "space_group": "F-43m", "share_of_atoms": 0.182, "formation_energy_eV_per_atom": -0.441, "structure_is_from": "the Materials Project"}, {"formula": "BaGa2As2", "space_group": "P2_1/c", "share_of_atoms": 0.091, "formation_energy_eV_per_atom": -0.814, "structure_is_from": "the Materials Project"}], "energy_above_that_mixture_meV_per_atom": 10}, "structure": {"cell": {"a": 14.983, "c": 29.565}, "sites": [["Ba", "6a", 0, 0, 0.25], ["Ba", "12c", 0, 0, 0.1025], ["Ba", "36f", 0.0245, 0.4664, 0.3296], ["Ga", "18e", 0.2721, 0, 0.25], ["Ga", "36f", 0.0353, 0.4747, 0.0496], ["As", "18e", 0.6211, 0, 0.25], ["As", "36f", 0.0386, 0.2218, 0.9314], ["As", "36f", 0.0658, 0.1997, 0.3111]], "relaxed_in": "r²SCAN+rVV10", "before_relaxation": {"source": "a guess, made by putting other elements into another crystal's structure, and relaxing or resizing it with learned potentials", "space_group": "R-3c", "cell": {"a": 15.114, "c": 29.77}, "sites": [["Ba", "6a", 0, 0, 0.25], ["Ba", "12c", 0, 0, 0.1035], ["Ba", "36f", 0.0215, 0.466, 0.3289], ["Ga", "18e", 0.2711, 0, 0.25], ["Ga", "36f", 0.033, 0.4731, 0.0494], ["As", "18e", 0.6225, 0, 0.25], ["As", "36f", 0.039, 0.2231, 0.9297], ["As", "36f", 0.064, 0.2, 0.3116]]}}, "notes_on_the_results": {"notes": ["Through its 6 As, Ba1 shares faces with 2 Ba, edges with 6 Ba and 3 Ga, and corners with 12 Ga. Through its 6 As, Ba2 shares faces with 4 Ba, edges with 3 Ga, and corners with 6 Ba (Ba–As–Ba 118 to 120°) and 9 Ga. Through its 7 As, Ba3 shares faces with 2 Ba, edges with 3 Ba and 6 Ga, and corners with 9 Ba and 4 Ga. Through its 4 As, each Ga shares edges with 5 Ba and 2 Ga, and corners with 6 Ba and 2 Ga (Ga–As–Ga 113 to 120°).", "The relaxed crystal is itself among the listed phases, one built by analogy with a form of Ba₃Ga₃P₅.", "No moments survive from a start with parallel spins.", "The band gap is indirect, from the zone-boundary point k = (0, 0.5, 1) to a point near k = (0.43, 0.03, 0). At their nearest, the two edges' k-points lie 0.21 Å⁻¹ apart. The least direct gap lies at a point near k = (0.24, 0.24, 0). Here k is in the reciprocal axes of the conventional cell."], "on_the_method": {"known_error": "On compounds with a large volume per atom in our tests, it missed measured formation enthalpies by 0.06 eV per atom and volumes by 1.7% on average. Its competing phases and elements may have used any of our builds. Put on one zero, their energies agreed within 0.13 meV per atom in nine of ten, but about one magnetic run in fifty ended in another state."}}, "run_times": {"relaxation_and_ground_state": ["The learned potential PET-MAD, first guess at the structure, which DFT may not use (66 atoms): 15 s on 4 vCPUs (AMD EPYC).", "r²SCAN+rVV10 single point, 2 runs (66 atoms): 32 s (3×3×3 k-mesh) and 50 s (9 k-points, spin-polarised) on 16 vCPUs (Intel Xeon).", "r²SCAN+rVV10 relaxation (66 atoms, 9 k-points, 7 steps): 41 s on 16 vCPUs (Intel Xeon).", "r²SCAN+rVV10 single point with band energies, 3 runs (66 atoms, 9 k-points): from 1.8 min (bands at 25 k-points) to 4.5 min (bands at 63 k-points) on 16 vCPUs (Intel Xeon), summing to 8.3 min.", "Together these used 2.8 vCPU-hours."]}}